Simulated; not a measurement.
{"material": "amorphous Si₇₂Ba₂₃B₅ oxide", "family": "silicate glasses and oxynitrides", "design": {"base": "Si", "second": "Ba", "second_percent": 23, "third": "B", "third_percent": 5, "fourth": null, "fourth_percent": 0, "nitrogen": 0}, "nominal_atomic_percent": {"B": 1.82, "Ba": 8.38, "O": 63.57, "Si": 26.23}, "method": "One cell of this glass, which learned potentials quenched from the melt and DFT then relaxed. One cell's values scatter about the glass's. Springs kept the hot anions from pairing. So fast a quench leaves more disorder than a real glass has, and the composition may really crystallise or unmix. VASP then calculated the cells in r²SCAN+rVV10 at one k-point, without spin. A cell counts as relaxed if no force is over 0.15 eV/Å. A learned potential proposes how the ions follow a strain or a field, and directions in which it slides are pinned. That can leave one cell's modulus a fifth too high. The moduli are Voigt's averages, an upper bound. Neighbours are counted within 1.32 times the cation's usual distance to its three nearest anions, and their means are over the cations. The mean bond length averages each kind of bond's median. The formation energy is from the elements' crystals and molecules, whose runs had their own cutoff and k-meshes, with no correction. The electrons' responses are plain r²SCAN's. The spectrum is of independent electrons on a finer mesh, with the empty bands raised by HSE06's shift. Tauc's line is fitted where α is 30,000 to 200,000 per cm, and no gap is given where it ends well below the cells' lowest transitions. The index is at 633 nm, from ε∞ in a finite field, with that spectrum's dispersion.", "check_against_measurements": {"summary": "Against measurements on dense films and bulk glasses of oxides and oxynitrides, this method's mean error, and its root-mean-square error in a change, were: density 1% low and 5% (45 cases); Young's modulus 18% low and 21% (29 cases); index 1% high and 3% (34 cases); dielectric constant κ 3% low and 37% (76 cases); Tauc gap 13% low and 23% (31 cases, and 1 with no value). Over amorphous materials of all sorts, they were 1% high and 2% for 50 bond lengths, and 1% high and 13% for 53 coordination numbers. No formation energy or thermal conductivity was compared.", "properties": {"density": {"bar": "met", "least_change_taken_as_resolved": "12%"}, "Young's modulus": {"bar": "missed, with an error in a change of 21% (23% among films), against a bar of 11% and 64% for predicting no change", "least_change_taken_as_resolved": "26%"}, "refractive index": {"bar": "missed, with an error in a change of 4.1% among films, against a bar of 3.5% and 19% for predicting no change", "least_change_taken_as_resolved": "7%"}, "dielectric constant κ": {"bar": "missed, with an error in a change of 37% (45% among films), against a bar of 15% and 90% for predicting no change", "least_change_taken_as_resolved": "45%"}, "Tauc gap": {"bar": "missed, with an error in a change of 23%, against a bar of 9% and 39% for predicting no change", "least_change_taken_as_resolved": "26%"}, "mean bond length": {"bar": "missed, with an error in a change of 2.7% among films, against a bar of 2% and 22% for predicting no change", "least_change_taken_as_resolved": "4%"}, "mean coordination number": {"bar": "missed, with an error in a change of 13% (15% among films), against a bar of 10% and 69% for predicting no change", "least_change_taken_as_resolved": "17%"}}}, "atoms_in_the_cell": {"B": 2, "Ba": 8, "O": 63, "Si": 26}, "density_g_per_cm3": 3.15, "youngs_modulus_gpa": 58.641, "mean_coordination": 4.528, "mean_bond_length_angstrom": 1.99, "formation_energy_ev_per_atom": -3.033, "static_dielectric_constant": 6.373, "refractive_index": 1.566, "tauc_gap_ev": 6.428, "bulk_modulus_gpa": 42.662, "shear_modulus_gpa": 23.07, "electronic_dielectric_constant": 2.419, "hse06_gap_between_levels_at_gamma_ev": 5.414, "failures": [], "structure_from_the_learned_potential": {"cubic_cell_side_angstrom": 11.491, "positions_angstrom": {"B": [[10.177, 7.332, 11.439], [6.041, 0.842, 1.729]], "Ba": [[10.629, 8.91, 8.793], [10.471, 3.944, 5.17], [6.71, 7.83, 10.094], [2.732, 4.517, 7.056], [7.831, 0.542, 10.068], [5.889, 5.488, 3.7], [6.286, 9.35, 2.809], [6.922, 3.71, 7.164]], "O": [[6.99, 6.103, 5.787], [8.399, 2.252, 3.079], [11.138, 8.493, 3.715], [1.162, 1.711, 1.995], [4.449, 2.634, 8.07], [9.982, 6.884, 1.248], [3.068, 0.189, 8.087], [8.223, 7.89, 7.401], [1.299, 0.627, 10.552], [4.859, 5.903, 10.88], [5.487, 0.28, 7.224], [6.279, 0.735, 3.125], [0.842, 2.675, 6.492], [10.298, 11.149, 10.068], [2.872, 6.092, 4.093], [3.967, 0.953, 10.738], [1.81, 9.228, 7.968], [10.824, 2.24, 10.045], [3.005, 3.002, 0.563], [2.892, 7.782, 6.021], [7.038, 4.707, 9.831], [9.243, 7.797, 10.627], [2.952, 0.49, 3.574], [9.591, 4.402, 10.76], [7.914, 0.758, 5.135], [1.938, 4.066, 2.685], [10.411, 0.973, 5.908], [6.537, 11.436, 0.895], [3.778, 5.81, 1.736], [6.448, 9.539, 6.217], [0.27, 0.582, 8.116], [7.706, 5.907, 0.483], [7.694, 7.139, 2.77], [5.112, 3.31, 10.597], [5.148, 8.021, 0.807], [4.942, 5.156, 8.405], [2.282, 8.689, 3.587], [1.226, 6.388, 1.852], [9.383, 7.332, 5.204], [2.964, 10.101, 10.155], [7.383, 9.891, 8.762], [2.674, 7.342, 11.409], [9.155, 5.309, 6.938], [7.633, 3.325, 0.623], [4.771, 7.866, 4.093], [8.931, 10.414, 6.714], [3.959, 10.485, 5.509], [4.43, 9.462, 7.949], [0.216, 8.19, 6.269], [6.488, 3.024, 4.682], [10.007, 2.584, 1.108], [8.419, 1.451, 7.655], [0.589, 3.8, 0.35], [8.93, 4.737, 2.453], [0.164, 6.015, 4.722], [5.238, 1.93, 1.378], [1.524, 6.548, 7.936], [3.605, 1.545, 5.896], [0.037, 7.286, 11.012], [2.653, 11.199, 1.111], [0.919, 8.863, 1.337], [1.426, 0.119, 5.748], [0.736, 10.782, 2.946]], "Si": [[8.604, 6.282, 1.835], [5.324, 4.736, 9.86], [4.358, 2.29, 0.076], [0.421, 1.143, 6.583], [1.858, 0.303, 2.397], [5.092, 10.28, 6.684], [2.938, 0.264, 5.172], [3.251, 7.698, 4.45], [10.667, 3.264, 11.269], [2.401, 5.614, 2.621], [10.99, 7.428, 4.963], [8.904, 0.566, 6.427], [0.867, 9.162, 2.934], [8.721, 3.211, 1.862], [4.167, 1.255, 7.424], [4.129, 6.855, 0.498], [11.4, 0.736, 9.692], [7.168, 1.732, 4.072], [1.224, 7.451, 0.62], [7.726, 9.452, 7.265], [2.699, 11.459, 11.004], [3.044, 10.107, 8.532], [8.005, 4.578, 11.11], [8.417, 6.587, 6.311], [1.632, 7.832, 7.047], [1.648, 3.126, 1.393]]}}, "structure_relaxed_by_dft": {"cubic_cell_side_angstrom": 11.464, "positions_angstrom": {"B": [[10.152, 7.286, 0.012], [6.065, 0.766, 1.716]], "Ba": [[10.608, 8.759, 8.795], [10.364, 3.962, 5.238], [6.69, 7.882, 10.168], [2.617, 4.594, 7.171], [7.906, 0.566, 10.079], [5.855, 5.45, 3.718], [6.36, 9.304, 2.917], [6.863, 3.686, 7.147]], "O": [[6.944, 6.078, 5.826], [8.374, 2.104, 2.969], [11.012, 8.479, 3.66], [1.151, 1.675, 1.892], [4.382, 2.691, 8.036], [9.977, 6.781, 1.294], [3.052, 0.242, 8.03], [8.156, 7.894, 7.454], [1.323, 0.661, 10.487], [4.885, 5.885, 10.909], [5.47, 0.35, 7.17], [6.228, 0.68, 3.132], [0.829, 2.711, 6.45], [10.325, 11.063, 10.003], [2.822, 6.034, 4.117], [3.983, 0.943, 10.687], [1.778, 9.296, 7.874], [10.766, 2.207, 9.987], [3.071, 2.991, 0.578], [2.854, 7.699, 6.047], [7.049, 4.735, 9.784], [9.203, 7.811, 10.71], [2.949, 0.521, 3.501], [9.615, 4.421, 10.709], [7.907, 0.703, 5.111], [1.905, 4.011, 2.664], [10.394, 0.982, 5.853], [6.588, 11.317, 0.912], [3.759, 5.765, 1.77], [6.461, 9.571, 6.191], [0.288, 0.611, 8.056], [7.695, 5.848, 0.513], [7.695, 7.055, 2.826], [5.151, 3.304, 10.546], [5.154, 7.983, 0.902], [4.908, 5.2, 8.403], [2.198, 8.623, 3.635], [1.212, 6.347, 1.863], [9.303, 7.354, 5.256], [2.957, 10.079, 10.081], [7.317, 9.93, 8.768], [2.688, 7.306, 11.407], [9.121, 5.341, 7.028], [7.679, 3.261, 0.543], [4.723, 7.829, 4.112], [8.937, 10.395, 6.744], [3.968, 10.505, 5.444], [4.414, 9.487, 7.879], [0.19, 8.256, 6.182], [6.569, 3.006, 4.642], [10.058, 2.591, 1.086], [8.428, 1.476, 7.624], [0.66, 3.78, 0.247], [8.884, 4.641, 2.473], [0.091, 6.02, 4.722], [5.32, 1.881, 1.319], [1.335, 6.663, 7.979], [3.608, 1.598, 5.826], [0.029, 7.221, 11.008], [2.642, 11.128, 1.07], [0.906, 8.821, 1.335], [1.438, 0.162, 5.683], [0.727, 10.751, 2.932]], "Si": [[8.588, 6.196, 1.873], [5.334, 4.754, 9.842], [4.407, 2.271, 0.051], [0.429, 1.166, 6.528], [1.845, 0.282, 2.342], [5.093, 10.313, 6.632], [2.947, 0.311, 5.1], [3.204, 7.642, 4.467], [10.681, 3.262, 11.195], [2.372, 5.558, 2.638], [10.896, 7.446, 4.939], [8.904, 0.563, 6.405], [0.817, 9.129, 2.93], [8.725, 3.134, 1.821], [4.136, 1.313, 7.368], [4.136, 6.823, 0.553], [11.393, 0.716, 9.631], [7.174, 1.67, 4.036], [1.227, 7.406, 0.628], [7.701, 9.467, 7.288], [2.706, 11.43, 10.946], [3.027, 10.131, 8.458], [8.022, 4.566, 11.054], [8.356, 6.591, 6.371], [1.563, 7.88, 7.012], [1.672, 3.096, 1.339]]}}, "run_times": ["melt and quench on the learned potential PET-MAD-S 1.6 (with VASP's single points, to correct its pressure), 6 runs (99 to 101 atoms): 5,243 to 6,402 s each on 4 vCPUs (AMD EPYC).", "r²SCAN+rVV10 relaxation in VASP, 6 runs (99 to 101 atoms): 357 to 4,277 s each on 16 vCPUs (AMD EPYC).", "r²SCAN response to a field in VASP, 4 runs (99 to 101 atoms): 990 to 1,886 s each on 16 vCPUs (AMD EPYC, Intel Xeon).", "r²SCAN response to a field in VASP (again, by damped steps, as the Born charges had missed their sum rule), 2 runs (99 atoms): 1,629 to 2,878 s each on 16 vCPUs (AMD EPYC).", "r²SCAN+rVV10 force constants in VASP, 4 runs (99 to 101 atoms): 584 to 973 s each on 16 vCPUs (AMD EPYC).", "r²SCAN+rVV10 elastic constants in VASP, 6 runs (99 to 101 atoms): 903 to 1,471 s each on 16 vCPUs (AMD EPYC, Intel Xeon).", "HSE06 levels in VASP, 4 runs (99 to 101 atoms): 200 to 238 s each on 16 vCPUs (AMD EPYC, Intel Xeon).", "r²SCAN optical spectrum in VASP, 4 runs (99 to 101 atoms): 502 to 862 s each on 16 vCPUs (AMD EPYC)."]}